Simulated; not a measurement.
{"formula": "MgSnAs2", "space_group": "I-42d", "property": "point defect", "of": {"defect": "Fe on Sn's site"}, "method": {"name": "r²SCAN+rVV10 supercell at one k-point, searched from several starting structures in PBEsol, corrected for its size, and set against HSE06's band edges", "program": "VASP 6.6.1, with our DFT code for the band edges and the permittivity, and pydefect 0.10.1 for the correction", "known_error": "Twenty-nine levels of Ti to Cu, nearly all in tetrahedral semiconductors, were 0.2 eV from measured ones on average, but both in gaps of over 3.5 eV were 0.8 too high; formation energies were 0.5 eV off for Schottky and Frenkel pairs, nearly all in halides, and a like calculation of neutral oxygen vacancies was 0.8 eV off."}, "notes": ["Charges from +2 to −4 were calculated, in a supercell of 48 atoms whose images lie 11.3 Å apart. There, at one mean-value k-point, away from Γ, VASP relaxed 33 defect structures with PBEsol, and then, with r²SCAN+rVV10, the best at each charge that the defect held. A relaxation stops, often at its first step in the second functional, once it is predicted to gain under 4 meV more in the first or 8 meV in the second, and that gain is counted. One that runs out of steps may have up to 50 meV left. The size correction (after Kumagai and Oba) uses a static permittivity of 11.7 to 12.5 by axis.", "Where Fe has a partly filled d or f shell, its levels are less sure, since r²SCAN misplaces such a shell.", "Only the nearest neighbours are listed, so longer bonds may be left out."], "caution": "Some of these results are doubtful; see the notes after them.", "structure": {"cell": {"a": 6.072, "c": 11.871}, "sites": [["Mg", "4a", 0, 0, 0], ["Sn", "4b", 0, 0, 0.5], ["As", "8d", 0.2499, 0.25, 0.125]], "relaxed_in": "r²SCAN+rVV10", "starting_structure": "a calculated one from the Materials Project"}, "values": {"host_band_gap_eV": 1.3, "stable_charges": [0, -1], "transition_levels": [{"charges": "0/-1", "above_valence_band_eV": 0.25, "below_conduction_band_eV": 1.05}], "formation_energy_with_fermi_level_at_valence_band_top_eV": {"0": 1.97, "-1": 2.22, "-2": 3.65}, "formation_energy_with_fermi_level_in_mid_gap_eV": 1.57, "growth_for_these_energies": {"favours_the_defect": "most", "chemical_potentials_from_elements_at_0_K_eV": {"Fe": -0.05, "Sn": 0.0}, "in_equilibrium_with": ["elemental Sn", "solid Mg₃As₂ from the Materials Project", "solid FeAs₂ from the Materials Project"]}, "unpaired_electrons": {"0": 4, "-1": 5}}, "ground_state": {"method": "r²SCAN+rVV10", "program": "our DFT code", "energy_above_hull_meV_per_atom": 0, "magnetic_order": "none"}, "notes_on_the_results": {"notes": ["Aligned by the mean electrostatic potential, HSE06's valence-band top lies 0.18 eV below r²SCAN+rVV10's, and its conduction-band bottom 0.12 eV above r²SCAN+rVV10's, whose gap is 1.00 eV with the supercell's settings. These values leave out spin–orbit coupling, which narrows the ground state's gap by 0.07 eV. Unless it is said below, a deep level stays put while those edges move, so its depth changes by that edge's shift.", "At a charge of 0 the hole has a wide orbital made of the band's own states, so that hole's energy is counted from the valence-band top, and moves with it from r²SCAN to HSE06.", "At a charge of −1, with five unpaired electrons and 85% of the atoms' spin on one Fe, it has 4 As at 2.42 Å, where Sn had 4 As at 2.61 Å. At a charge of 0, with four unpaired electrons and 90% of the atoms' spin on one Fe, it has 4 As at 2.38 Å, where Sn had 4 As at 2.61 Å.", "The following capture's numbers are only for information, and aren't settled, since a carrier has a wide orbital, which so small a cell confines. At a charge of 0 the defect can capture an electron from the conduction-band bottom, which frees 1.05 eV. The atoms then move, by 1.9 amu^½ Å in mass-weighted distance, and give 0.15 eV to phonons, so the emission peaks at 0.89 eV. Of that relaxation, 0.04 eV is the correction for the cell's size, mostly for the ions' polarisation beyond it. The motion and its forces are only those within the cell. By the forces that set off that motion, the phonons' mean energy is 26 meV, and so the Huang–Rhys factor is 6.0. That makes the band 0.15 eV wide at half its height in the cold, and 0.22 eV at 300 K. The two states' parabolas cross 1.3 eV up, which is the classical barrier to capture without light. Any error in HSE06's gap passes into these energies.", "These further numbers aren't settled. A state at a charge of +1 isn't counted, since a carrier is too loosely held for this method to be trusted on its energy. If it is counted, then by r²SCAN+rVV10's own states, at +2, +1, 0, −1, −2, −3 and −4, (+1/0) lies 0.09 eV above the valence-band top. A carrier in a wide orbital is counted from its band edge there, and moves with it from r²SCAN to HSE06. The energy of so spread a hole depends on the cell. At its one k-point, the perfect crystal's highest filled level lies 0.20 eV below the valence-band top.", "With the Fermi level at the valence-band top, the formation energy is 2.36 eV at a charge of +2, 5.92 eV at −3 and 8.66 eV at −4. By these runs those charges are never stable, and in a larger cell the defect may not keep them.", "The remaining notes are on the crystal's structure and ground state.", "At its size, the gap in r²SCAN+rVV10 is typically 20 to 40% too narrow, by our tests, and can be under half the real one."]}, "run_times": {"this_property": ["Our DFT code, r²SCAN single point, 2 runs (8 atoms): 5 s (75 k-points) and 12 s (200 k-points) on 4 vCPUs.", "Our DFT code, r²SCAN single point with band energies, 3 runs (8 atoms): from 8 s (5×5×5 k-mesh, bands at 4 k-points) to 23 s (75 k-points, bands at 49 k-points) on 4 vCPUs, summing to 48 s.", "Our DFT code, HSE06 single point with band energies (8 atoms, 75 k-points, bands at 2 k-points): 52 s on 16 vCPUs (AMD EPYC).", "Our DFT code, r²SCAN DFPT Γ-point phonons, permittivity and Born charges with their ground state (8 atoms, 5×5×5 k-mesh, 9×9×9 k-mesh for the density and further k-points of its own for the field's response): 73 s on 16 vCPUs (AMD EPYC).", "pydefect, finite-size charge corrections, 37 runs: 2 to 3 s each on 4 vCPUs, summing to 81 s.", "Its runs, timed or not, include those on the perfect crystal, and any on an element, but not those behind its hull of competing phases."]}}